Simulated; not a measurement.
{"formula": "CaLaAgTe3", "space_group": "P2_1/m", "property": "band gap", "method": {"name": "HSE06, without phonons or spin–orbit coupling, but for the values that name the coupling", "program": "dft", "known_error": "In our tests on 80 compounds of Cu or Ag, HSE06 missed the measured gap by 0.35 eV on average, and was usually too narrow."}, "notes": ["The change that spin–orbit coupling makes to the gap is from HSE06 made self-consistent with it.", "Coordinates of k are in the reciprocal axes of the conventional cell."], "structure": {"cell": {"a": 8.74, "b": 4.39, "c": 10.256, "beta": 101.99}, "sites": [["Ag", "2e", 0.0807, 0.25, 0.0792], ["Ca", "2e", 0.2039, 0.25, 0.7716], ["La", "2e", 0.6833, 0.25, 0.6711], ["Te", "2e", 0.0602, 0.25, 0.3502], ["Te", "2e", 0.5873, 0.25, 0.3442], ["Te", "2e", 0.7359, 0.25, 0.988]], "relaxed_in": "r²SCAN+rVV10", "starting_structure": "a calculated one from the Open Quantum Materials Database"}, "values": {"band_gap_eV": 1.2, "gap_type": "indirect", "valence_top_at": "Γ", "conduction_bottom_at": "zone-boundary point k = (0, 0, 0.5)", "least_direct_gap_eV": 1.24, "least_direct_gap_at": "zone-boundary point k = (0, 0, 0.5)", "band_gap_with_spin_orbit_eV": 1.04, "least_direct_gap_with_spin_orbit_eV": 1.14}, "ground_state": {"method": "r²SCAN+rVV10", "program": "dft", "energy_above_hull_meV_per_atom": 62, "band_gap_eV": 0.89, "band_gap_with_spin_orbit_eV": 0.78, "magnetic_order": "none"}, "run_times": {"this_property": ["HSE06 single point with band energies (12 atoms, 48 k-points, bands at 2 k-points): 45 s on 32 vCPUs (Intel Xeon).", "HSE06 single point with band energies (12 atoms, 12 k-points, bands at 1 k-point): 17 s on 16 vCPUs (Intel Xeon).", "HSE06 single point (12 atoms, 48 k-points): 23 s on 32 vCPUs (Intel Xeon).", "HSE06+SOC single point with band energies (12 atoms, 12 k-points, bands at 1 k-point): 76 s on 32 vCPUs (Intel Xeon).", "Together these used 81 vCPU-minutes."]}}